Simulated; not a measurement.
{"formula": "C11H14N2O3", "space_group": "P1", "property": "orbital make-up of the electronic states", "method": {"name": "r²SCAN+rVV10, with Löwdin's projections of the states", "program": "our DFT code", "known_error": "In our tests on 61 crystals, our DFT code and VASP agreed within 0.05 eV on a centre and 1 point on a share nine times in ten, but another choice of orbitals often changes a share by 10 to 60% of itself, and typically moves a centre by 0.1 eV, or by 0.3 for an early metal's d and 0.7 for a metal's p."}, "notes": ["Our DFT code projects the states on free atoms' orbitals, made orthogonal by Löwdin's method, and our own script averages over energy, so counts and shares are approximate.", "A shell's centre is the mean energy of the middle 80% of its filled states, over all its element's atoms, and its marks are the means around their 10% and 90% points. Its count includes its share of the bonds, so a formally empty shell has one too.", "Energies are from the valence-band top, and states are counted down to −12 eV. A shell may have gaps between its marks, so its centre is a mean and needn't be a level. Weight in a distant band can pull a mark far out, and the centre too.", "The shares of the highest filled and the lowest empty state are means over any states that are degenerate with them. Those within 0.3 eV can differ, since a flatter band nearby can outweigh that state.", "The rest of the states lies in shells that aren't named, such as most elements' outer s, or in no orbital, as between the atoms.", "The remaining notes are on the crystal's structure and ground state.", "In a crystal of molecules, the gap in r²SCAN+rVV10 was typically 35 to 45% narrower than by G₀W₀ in our tests."], "caution": "Some of these results are doubtful; see the notes after them.", "structure": {"cell": {"a": 8.23, "b": 8.1, "c": 8.413, "alpha": 97.83, "beta": 95.59, "gamma": 95.5}, "sites": [["C", "1a", 0, 0, 0], ["C", "1a", 0.025, 0.1069, 0.5027], ["C", "1a", 0.0729, 0.7922, 0.1635], ["C", "1a", 0.1428, 0.1042, 0.0647], ["C", "1a", 0.1725, 0.2615, 0.0026], ["C", "1a", 0.217, 0.8975, 0.2321], ["C", "1a", 0.2515, 0.0522, 0.1833], ["C", "1a", 0.3671, 0.4772, 0.4844], ["C", "1a", 0.435, 0.6307, 0.0237], ["C", "1a", 0.4343, 0.7671, 0.9183], ["C", "1a", 0.4658, 0.9229, 0.4063], ["C", "1a", 0.5104, 0.392, 0.5201], ["C", "1a", 0.5466, 0.3413, 0.6721], ["C", "1a", 0.6134, 0.3587, 0.4004], ["C", "1a", 0.6206, 0.2242, 0.965], ["C", "1a", 0.6832, 0.2593, 0.7024], ["C", "1a", 0.7511, 0.2751, 0.4307], ["C", "1a", 0.7877, 0.2254, 0.5804], ["C", "1a", 0.8813, 0.7023, 0.5902], ["C", "1a", 0.9164, 0.5259, 0.1421], ["C", "1a", 0.9641, 0.8452, 0.05], ["C", "1a", 1.0176, 0.6066, 0.6472], ["H", "1a", 0.0832, 0.2217, 0.4683], ["H", "1a", 0.1187, 0.04, 0.5583], ["H", "1a", 0.0846, 0.282, 0.9029], ["H", "1a", 0.1243, 0.6243, 0.4358], ["H", "1a", 0.2172, 0.5194, 0.891], ["H", "1a", 0.3616, 0.1337, 0.234], ["H", "1a", 0.3496, 0.5166, 0.3651], ["H", "1a", 0.3105, 0.7885, 0.8726], ["H", "1a", 0.4986, 0.8819, 0.9874], ["H", "1a", 0.4512, 0.0468, 0.4694], ["H", "1a", 0.4648, 0.3669, 0.7635], ["H", "1a", 0.5223, 0.8482, 0.4901], ["H", "1a", 0.5428, 0.9348, 0.3089], ["H", "1a", 0.4975, 0.1616, 0.9218], ["H", "1a", 0.5005, 0.7302, 0.8147], ["H", "1a", 0.5851, 0.4004, 0.2847], ["H", "1a", 0.612, 0.3566, 1.0061], ["H", "1a", 0.6739, 0.1658, 0.0641], ["H", "1a", 0.7651, 0.6377, 0.6123], ["H", "1a", 0.8297, 0.2476, 0.337], ["H", "1a", 0.8012, 0.5706, 0.1738], ["H", "1a", 0.897, 0.827, 0.6621], ["H", "1a", 0.8535, 0.7652, -0.0016], ["H", "1a", 0.8775, 0.7156, 0.4627], ["H", "1a", 0.9345, 0.4095, 0.1887], ["H", "1a", 0.9172, 0.5068, 0.0113], ["H", "1a", 0.9171, 0.0411, 0.9091], ["H", "1a", 0.9595, 0.0272, 0.3959], ["O", "1a", 0.0239, 0.5559, 0.7789], ["O", "1a", 0.0538, 0.642, 0.217], ["O", "1a", 0.3104, 0.8324, 0.3447], ["O", "1a", 0.5457, 0.6283, 0.1322], ["O", "1a", 0.7278, 0.2032, 0.8426], ["O", "1a", 0.9173, 0.1441, 0.6223], ["N", "1a", 0.1346, 0.5834, 0.5457], ["N", "1a", 0.2657, 0.5027, 0.5902], ["N", "1a", 0.2956, 0.3712, 0.0592], ["N", "1a", 0.3066, 0.5092, 0.983]], "relaxed_in": "r²SCAN+rVV10", "starting_structure": "a measured one from the Crystallography Open Database"}, "values": {"filled_shells": {"C 2p": {"electrons_per_atom": 2.7, "centre_eV": -5.64, "lower_mark_eV": -9.4, "upper_mark_eV": -1.9}, "H 1s": {"electrons_per_atom": 0.7, "centre_eV": -6.06, "lower_mark_eV": -10.0, "upper_mark_eV": -3.2}, "O 2p": {"electrons_per_atom": 4.3, "centre_eV": -4.57, "lower_mark_eV": -8.3, "upper_mark_eV": -1.1}, "N 2p": {"electrons_per_atom": 3.5, "centre_eV": -5.55, "lower_mark_eV": -10.6, "upper_mark_eV": -1.1}}, "shares_within_0.3_eV_of_the_valence_band_top_percent": {"C 2p": 50, "O 2p": 24, "N 2p": 22, "H 1s": 2, "the rest": 2}, "shares_within_0.3_eV_of_the_conduction_band_bottom_percent": {"C 2p": 65, "N 2p": 21, "O 2p": 7, "H 1s": 2, "the rest": 4}, "shares_of_the_highest_filled_state_percent": {"C 2p": 50, "N 2p": 24, "O 2p": 22, "H 1s": 2, "the rest": 2}, "shares_of_the_lowest_empty_state_percent": {"C 2p": 65, "N 2p": 21, "O 2p": 7, "H 1s": 2, "the rest": 5}}, "ground_state": {"method": "r²SCAN+rVV10", "program": "our DFT code", "energy_above_hull_meV_per_atom": 236, "magnetic_order": "none"}, "notes_on_the_results": {"notes": ["What a shell has below the lowest energy that is counted, as in the 2s bands of N, O and F, is left out, so its count can be short. That limit may run through a band here, so the marks and centres of H 1s and N 2p may depend on it.", "The remaining notes are on the crystal's structure and ground state.", "Its volume ends 8% smaller than in the measured structure from which it began. The calculation leaves out thermal and zero-point expansion."]}, "run_times": {"this_property": ["Our DFT code, r²SCAN+rVV10 single point with density of states (60 atoms, 36 k-points, 7×7×7 k-mesh for the density of states): 2.4 min on 16 vCPUs (AMD EPYC)."]}}